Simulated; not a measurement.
{"what": "Modifying a surface, as before an etch: added O, on bare Al(110)", "coverage": "8 O atoms in the cell, which is 8.9 per nm², or 1 for each (1×1) cell of the unreconstructed face", "series": "The coverage changes, through 1, 2, 4, 6, 8, 12, 16 and 24 in the cell.", "method": "Plane-wave PAW DFT in our DFT code, with a smooth cutoff centred on 570 eV, a shifted 3×4 mesh, a dipole correction, and Gaussian smearing of 0.2 eV, extrapolated to zero. Slabs and gases were relaxed in r²SCAN+rVV10. RPBE and rev-vdW-DF2 are single points on the r²SCAN+rVV10 structures and lattice, and of those only rev-vdW-DF2 has dispersion. The cell keeps the untreated lattice, so a modified layer can be strained. Energies have no zero-point, thermal or spin–orbit terms, and none is a barrier. Each slab's energy had a search for lower electronic states, spin-polarised ones included. Each gas is the lowest of a few shapes, in each functional's own lowest spin, which needn't be the measured ground state.", "starting_surface": "Al₆₄, over 90.0 Å². The slab was cut from the bulk crystal, with 8 atomic layers. The lowest 3 are held at the bulk's places.", "search": "Basin hopping with short anneals, on the learned potentials PET-MAD-XS and PET-MAD-S (1.6), which have no spin, tried 11,464 structures, with the added atoms on the surface, in its bonds and beneath it. From the lowest, 200 more were tried on another learned potential. The lowest structures with other added elements were also tried here, first on a learned potential. The surface's own atoms could move, but none was added or lost. A structure didn't count if a molecule had come off, if two like added atoms had bonded, if one lay among the held atoms, or if it stood over 6 Å above the starting top. DFT calculated 18 of them and relaxed 8, with PET-MAD-S choosing the optimiser's steps. DFT ranked them without spin, apart from the few that had a search for lower states. The lowest in this cell needn't be the real surface's form, nor one that it can reach.", "known_errors": "This kind's check against measurements passed for structures, and missed for energies and levels. In r²SCAN+rVV10, 25 bond lengths of adatoms on metals, Si and Ge were off by a mean 1.3% (0.03 Å), and the commonest site was right in all 30 layers, though for I on Ni(100) the lowest structure was a rebuilt one, and not the measured overlayer. It overbound H, O, Cl and I on metals by a mean 12% of the bond to the free atom (0.41 eV in 14 cases, against a mark of 8%), and by 28% in the four with a halogen. On those 14, rev-vdW-DF2 erred by 12% and RPBE by 5%. They take the lowest calculated coverage, which can be below the measured one. In r²SCAN+rVV10, eight changes of a work function, ionisation energy or electron affinity were off by a mean 38% (0.51 eV, against a mark of 25%), and 11 of 12 measured signs were right. The largest error was 87% (2.6 eV), for O on diamond, where the search found a rebuilt layer that the real surface needn't have. Against nine measured enthalpies of reactions among main-group gases, the bare electronic energies were off by a mean 2% (0.16 eV) in r²SCAN+rVV10, 8% in RPBE, 5% in rev-vdW-DF2 and 2% in HSE06. Against four of tungsten's fluorides, which also lack spin–orbit coupling, r²SCAN+rVV10 overbound by a mean 7% (0.9 eV). Removal energies haven't been checked against measurements, and aren't etch rates. They can jump by several eV between coverages, with how well the hole heals. Of about 1,600 whose remaining atoms another calculation also reached, a fifth were over 10% lower with the rest in its lowest known form. RPBE's removal energies can be far below the others'. In one test each on Si, TiN and HfO₂, relaxing the slabs in RPBE at its own volume raised them by 1, 5 and 19% (up to 0.65 eV), which closed under a fifth of that difference. A second search, twice as hard and from another seed, ended over 0.05 eV a cell above or below the first in 3 of 78 plain overlayers, and in 33 of 76 rebuilt layers. Those 33 differed by a median 3% of the mean reaction energy (0.04 eV), and four by over 10%. On the same structures and one k-point, VASP differed from our DFT code by a mean 0.7% in both 173 reaction energies (0.01 eV) and 100 removal energies (0.03 eV). Lower structures can still have been missed. A rebuilt layer's shift of levels depends on the structure that its search ended in, which all the methods share. In 76 such layers a second search moved it by a mean 22% (0.24 eV) in r²SCAN+rVV10, and by up to 2 eV, with a change of sign. It moved 78 plain overlayers' shifts by a mean 4%, and seven of those by 0.05 to 0.5 eV.", "lowest_structure_in_r²SCAN+rVV10": "Back bonds broken in the cell: 23. Added atoms that lie beneath a neighbour: 4. Atoms other than H, N, O, S and halogens that lie over 1.2 Å from the starting places that they best match: 4 Al (up to 2.2 Å; 3 lifted by over 1.5 Å, and at most 2.1).", "reaction_energies_eV (negative is downhill)": [{"reaction": "1/2 O₂(g) → O(surface)", "mean_from_the_starting_surface": {"r²SCAN+rVV10": -4.8, "RPBE": -4.09, "rev-vdW-DF2": -4.65}, "methods_on_its_sign": "they agree", "mean_from_6_to_8_in_the_cell": {"r²SCAN+rVV10": -5.04, "RPBE": -4.13, "rev-vdW-DF2": -4.78}}, {"reaction": "O(g) → O(surface)", "mean_from_the_starting_surface": {"r²SCAN+rVV10": -7.64, "RPBE": -6.99, "rev-vdW-DF2": -7.73}, "methods_on_its_sign": "they agree"}, {"reaction": "H₂O(g) → O(surface) + H₂(g)", "mean_from_the_starting_surface": {"r²SCAN+rVV10": -2.32, "RPBE": -1.73, "rev-vdW-DF2": -2.23}, "methods_on_its_sign": "they agree"}], "taking_off_an_atom": {"about": "The energy to take one atom of the surface into the gas, alone or with ligands from within 5 Å. PET-MAD-S ranked up to 12 unlike atoms that have enough within that reach, mostly with only their own and the nearest others, and DFT relaxed what the easiest of those left behind. That had no further search, so each value is an upper bound on its reaction's energy in this cell. A lone atom was taken from a modified site. Bonds and moves are net changes, since a like atom can drop into the hole. Only these products were tried.", "from_this_surface": [{"leaves_as": "Al(g)", "its_unpaired_electrons_in_r²SCAN+rVV10": 1, "energy_eV": {"r²SCAN+rVV10": 3.89, "RPBE": 3.16, "rev-vdW-DF2": 3.35}, "methods_on_the_sign": "they agree", "bonds_cut": {"Al–Al": 4, "Al–O": 1}, "net_bonds_gained_by_the_rest": {"Al–O": 1, "Al–Al": -3}, "atoms_tried": 9, "largest_move_of_the_rest_Å": 1.19}, {"leaves_as": "AlO(g)", "its_unpaired_electrons_in_r²SCAN+rVV10": 1, "energy_eV": {"r²SCAN+rVV10": 6.42, "RPBE": 4.97, "rev-vdW-DF2": 5.55}, "methods_on_the_sign": "they agree", "bonds_cut": {"Al–Al": 3, "Al–O": 6}, "net_bonds_gained_by_the_rest": {"Al–Al": -1, "Al–O": 4}, "its_ligands": "It had 1 of its 1 ligand already.", "atoms_tried": 12, "largest_move_of_the_rest_Å": 1.74}], "from_the_starting_surface": [{"leaves_as": "Al(g)", "its_unpaired_electrons_in_r²SCAN+rVV10": 1, "energy_eV": {"r²SCAN+rVV10": 3.92, "RPBE": 3.27, "rev-vdW-DF2": 3.48}, "methods_on_the_sign": "they agree", "bonds_cut": {"Al–Al": 7}, "atoms_tried": 3, "largest_move_of_the_rest_Å": 0.09}]}, "the_modified_layer": {"about": "All in r²SCAN+rVV10, as means over each group. For the surface's own atoms, two numbers are the values before and after the modification. Bonds are judged by distance. A back bond joins two of the starting surface's atoms, other than H and terminal groups, and counts as broken once it's 25% longer or another atom has gone into it. ICOHP (more negative for a stronger covalent bond, and not a bond energy) and the bond order ICOBI come from our DFT code's own, still provisional projection, and compare only between bonds of the same elements. Bader's charges are left out where their basins are in doubt. Löwdin's depend on the projection, and show only trends.", "added_atoms": [{"atoms": "4 O, bonded to 3 Al, with at least one of those over 0.6 Å above it", "height_over_those_Å": -0.04, "Bader_charge_e": -1.77, "Löwdin_charge_e": -0.83, "O–Al": {"length_Å": 1.816, "range_Å": [1.76, 1.87], "ICOHP_eV": -5.35, "ICOBI": 0.51}}, {"atoms": "3 O, bonded to 3 Al", "height_over_those_Å": 0.67, "Bader_charge_e": -1.76, "Löwdin_charge_e": -0.84, "O–Al": {"length_Å": 1.823, "range_Å": [1.78, 1.88], "ICOHP_eV": -5.36, "ICOBI": 0.51}}, {"atoms": "1 O, bonded to 2 Al", "height_over_those_Å": 0.74, "Bader_charge_e": -1.71, "Löwdin_charge_e": -0.86, "O–Al": {"length_Å": 1.694, "ICOHP_eV": -7.46, "ICOBI": 0.78}}], "lowest_and_highest_added_atom_over_the_starting_top_Å": [-0.49, 2.11], "mean_distance_to_the_nearest_like_added_atom_Å": {"O": 2.55}, "the_surface's_atoms": [{"atoms": "5 Al, bonded to 1 O of the added atoms", "rise_Å": 0.16, "Bader_charge_e": [-0.03, 0.66], "change_of_Löwdin_charge_e": 0.39, "back_bonds_an_atom": {"before": 8.8, "kept": 6.8, "broken": 2.0}, "kept_back_bonds": {"to": "Al", "length_Å": [2.802, 2.854], "ICOHP_eV": [-1.97, -1.95], "ICOBI": [0.309, 0.291]}}, {"atoms": "1 Al, bonded to 2 O of the added atoms", "rise_Å": 0.25, "Bader_charge_e": [-0.07, 1.31], "change_of_Löwdin_charge_e": 0.65, "back_bonds_an_atom": {"before": 7.0, "kept": 7.0}, "kept_back_bonds": {"to": "Al", "length_Å": [2.789, 2.921], "ICOHP_eV": [-2.21, -1.4], "ICOBI": [0.37, 0.193]}}, {"atoms": "1 Al, bonded to 3 O of the added atoms", "rise_Å": 1.13, "Bader_charge_e": [-0.07, 2.34], "change_of_Löwdin_charge_e": 1.18, "back_bonds_an_atom": {"before": 7.0, "kept": 5.0, "broken": 2.0}, "kept_back_bonds": {"to": "Al", "length_Å": [2.794, 3.083], "ICOHP_eV": [-2.33, -0.84], "ICOBI": [0.389, 0.104]}}, {"atoms": "2 lifted Al, bonded to 4 O of the added atoms", "rise_Å": 1.88, "Bader_charge_e": [0.0, 2.54], "change_of_Löwdin_charge_e": 1.32, "back_bonds_an_atom": {"before": 9.0, "kept": 3.5, "broken": 5.5}, "kept_back_bonds": {"to": "Al", "length_Å": [2.783, 2.781], "ICOHP_eV": [-2.05, -0.83], "ICOBI": [0.322, 0.051]}}, {"atoms": "1 lifted Al, bonded to 5 O of the added atoms", "rise_Å": 2.09, "Bader_charge_e": [0.07, 2.58], "change_of_Löwdin_charge_e": 1.32, "back_bonds_an_atom": {"before": 11.0, "kept": 3.0, "broken": 8.0}, "kept_back_bonds": {"to": "Al", "length_Å": [2.791, 2.675], "ICOHP_eV": [-2.0, -0.82], "ICOBI": [0.307, 0.041]}}], "broken_back_bonds_in_the_cell": 23}, "levels_eV": {"work_function_before_and_after": {"r²SCAN+rVV10": [4.18, 4.21], "RPBE": [4.03, 4.04], "rev-vdW-DF2": [4.26, 4.34]}, "its_change": {"r²SCAN+rVV10": 0.04, "RPBE": 0.01, "rev-vdW-DF2": 0.08}}, "other_structures": {"others_that_r²SCAN+rVV10_relaxed_to_within_0.01_to_0.2_eV_a_cell": 3, "some_with_other_sites_or_bonds (which needn't be the next lowest)": [{"r²SCAN+rVV10_energy_above_this_one_eV_a_cell": 2.32, "added_atoms": "8 O bonded to 3 Al. Broken bonds of the surface's own: 0."}]}, "structure": {"about": "Relaxed in r²SCAN+rVV10, in Cartesian Å, and without its 40 deepest atoms.", "cell": [[11.281, 0.0, 0.0], [0.0, 7.977, 0.0], [0.0, 0.0, 29.0]], "added": ["O 5.52 2.44 13.92", "O 5.70 5.81 13.83", "O 7.01 0.07 13.05", "O 4.03 7.92 13.03", "O 3.97 4.50 12.70", "O 7.24 4.39 12.64", "O 8.58 6.62 11.81", "O 5.65 6.42 11.32"], "others": ["Al 5.63 4.05 13.42", "Al 5.51 1.05 12.95", "Al 4.41 6.23 12.64", "Al 7.00 6.23 12.58", "Al 8.49 0.47 12.06", "Al 0.03 0.24 11.90", "Al 2.68 0.35 11.87", "Al 8.50 3.49 11.81", "Al 11.22 3.88 11.77", "Al 2.65 3.87 11.71", "Al 1.44 6.08 10.67", "Al 9.80 5.96 10.64", "Al 4.28 1.97 10.39", "Al 1.36 2.01 10.32", "Al 6.94 1.88 10.28", "Al 9.91 1.90 10.27", "Al 5.64 7.32 9.75", "Al 2.91 7.95 9.10", "Al 8.43 3.98 9.08", "Al 11.28 7.90 9.06", "Al 2.85 4.04 9.03", "Al 0.01 4.04 9.00", "Al 5.64 3.94 8.97", "Al 8.37 0.01 8.96"]}, "run_times": ["r²SCAN+rVV10 relaxation of the starting surface in our DFT code, with other functionals' single points (64 atoms): 290 s on 16 vCPUs (AMD EPYC).", "r²SCAN+rVV10 relaxations of a gas in our DFT code, with other functionals' single points, 6 runs (1 to 3 atoms): 29 to 1,029 s each on 8 vCPUs (AMD EPYC).", "relaxations with the treatment undone, on the learned potential PET-MAD-S (1.6): 60 s on 32 vCPUs (AMD EPYC 9755).", "r²SCAN+rVV10 relaxations of the surfaces that products leave behind, in our DFT code, with other functionals' single points, 2 runs (63 to 71 atoms): 539 to 1,047 s each on 32 vCPUs (AMD EPYC).", "basin hopping on the learned potentials PET-MAD-XS and PET-MAD-S (1.6), 2 runs (72 atoms): 831 to 1,148 s each on 16 vCPUs (AMD EPYC, Intel Xeon).", "random changes to structures, with no calculation: 7 s on 4 vCPUs (AMD EPYC).", "relaxations with a learned potential, and not DFT, 2 runs (72 atoms): 2 to 33 s each on one shared H100.", "r²SCAN+rVV10 relaxations of a coverage's candidates in our DFT code, with other functionals' single points (72 atoms): 1,315 s on 32 vCPUs (AMD EPYC)."]}